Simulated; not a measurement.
{"formula": "Bi2Ge0.25Mn0.75Te4", "space_group": "R-3m", "property": "random alloy", "of": {"alloy": "Bi2Ge1-xMnxTe4", "x": 0.75}, "method": {"name": "r²SCAN+rVV10 on a special quasirandom cell of 112 atoms, at 0 K and without the entropy of mixing; the gap is HSE06's without spin–orbit coupling, from that cell's highest filled level to its lowest empty one", "program": "The DFT code, and icet 4.0 for the arrangement", "known_error": "We have no test on such alloys, and in our tests on seven alloys with a gap and no moments, whose interaction parameters were between 0 and 0.25 eV, those lay 0.03 eV from measured or fitted values on average, usually above."}, "notes": ["In our tests two codes' mixing energies differed by up to 1.3 meV per atom, which here would be 0.05 eV in the interaction parameter.", "Without a U, r²SCAN's gap in a compound with moments on an open d shell can be several times too narrow, or missing.", "r²SCAN+rVV10 can choose the wrong magnetic order for an end member, or give one to a crystal that really has none.", "Spin–orbit coupling is left out, which may narrow the gap.", "The cell holds only 4 Ge atoms, so it is a rough stand-in for a random alloy.", "The distances are means over each shared site's 6 nearest atoms."], "structure": {"cell": {"a": 4.317, "c": 41.729}, "sites": [["Bi", "6c", 0, 0, 0.4218], [{"Ge": 0.25, "Mn": 0.75}, "3a", 0, 0, 0], ["Te", "6c", 0, 0, 0.1301], ["Te", "6c", 0, 0, 0.2958]], "relaxed_in": "r²SCAN+rVV10", "starting_structure": "one between the relaxed Bi2GeTe4 and Bi2MnTe4, both begun in the structure of Bi2GeTe4, which is a calculated one from the Materials Project"}, "values": {"band_gap_eV": null, "mixing_energy_meV_per_atom": -1.0, "interaction_parameter_eV_per_shared_site": -0.036, "formation_energy_eV_per_atom": -0.306, "net_spin_moment_μB_per_atom": 0.0, "mean_sizes_of_spin_moments_in_atomic_spheres_μB": {"Mn": 4.46}, "density_g_per_cm3": 7.31, "volume_Å3_per_atom": 32.07, "volume_above_vegards_law_percent": -0.1, "mean_nearest_neighbour_distances_Å": {"Ge–Te": 2.98, "Mn–Te": 2.93}}, "ground_state": {"method": "r²SCAN+rVV10", "program": "dft", "energy_above_hull_meV_per_atom": 13}, "notes_on_the_results": {"notes": ["Its gap in HSE06 has no value. The magnetic cell is over our size limit for HSE06, of about 1370 valence electrons.", "Among measured and predicted phases the hull is of Bi2Te3 (R-3m), MnTe (P4/nmm), BiGeTe3 (P-31m) and Ge, and lies 14 meV per atom below the end members in this structure, from which the mixing energy is taken.", "The cell's spins were started in the antiferromagnetic order that was found for Bi2MnTe4. No other start was tried, so a lower state may exist, and a real alloy's spins may be disordered. The mixing energy is taken from each end member's own lowest state, which for Bi2GeTe4 has no moments.", "The search for the arrangement kept half of the Mn atoms on the sites of each direction of spin, as a random alloy has them on average.", "The structure is the supercell's average, in Bi2GeTe4's symmetry, and the atoms lie up to 0.06 Å from its sites. A learned potential took the relaxation's first steps, and DFT finished it.", "The formation energy is relative to rhombohedral Bi, diamond Ge, antiferromagnetic δ-Mn (lower in r²SCAN+rVV10 than its usual form) and trigonal Te.", "The MnTe on the hull lies 12 meV per atom below its usual form, which is in space group P6_3/mmc (COD 1537607)."]}, "run_times": {"this_property": ["r²SCAN+rVV10 single point, 2 runs (7 atoms): 4 s (64 k-points) and 17 s (49 k-points, spin-polarised) on 4 vCPUs.", "r²SCAN+rVV10 single point (112 atoms, 12 k-points, spin-polarised): 11 min on 16 vCPUs (Intel Xeon).", "r²SCAN+rVV10 relaxation, 2 runs (7 atoms, 7 steps): 17 s (196 k-points) and 20 s (49 k-points) on 4 vCPUs (Intel Xeon).", "r²SCAN+rVV10 relaxation (112 atoms, 9 k-points, spin-polarised, 7 steps): 15 min on 32 vCPUs (Intel Xeon).", "r²SCAN+rVV10 single point with band energies, 3 runs: from 5 s (7 atoms, 98 k-points, bands at 89 k-points) to 67 min (112 atoms, 12 k-points, bands at 40 k-points, spin-polarised) on 16 vCPUs, summing to 1.9 h.", "r²SCAN+rVV10 single point with band energies, 2 runs (7 atoms, 98 k-points): 9 s (bands at 50 k-points) and 20 s (bands at 11 k-points) on 4 vCPUs (AMD EPYC).", "r²SCAN+rVV10+SOC single point with band energies (7 atoms, 64 k-points, bands at 9 k-points): 28 s on 4 vCPUs (Intel Xeon Platinum 8488C).", "r²SCAN+rVV10+SOC single point with density of states (7 atoms, 100 k-points, 800-point k-mesh for the density of states): 2.4 min on 4 vCPUs (Intel Xeon 6975P-C).", "The learned potential PET-OMat, first guess at the structure, which DFT may not use (7 atoms): 15 s on 4 vCPUs (AMD EPYC).", "r²SCAN+rVV10 single point, 8 runs (spin-polarised): from 6 s (7 atoms, 64 k-points, light settings) to 19 s (7 atoms, 200 k-points) on 4 vCPUs (AMD EPYC), summing to 79 s.", "r²SCAN+rVV10 single point, 3 runs (spin-polarised, light settings): from 8 s (14 atoms, 32 k-points) to 16 s (28 atoms, 32 k-points) on 16 vCPUs (AMD EPYC), summing to 33 s.", "r²SCAN+rVV10 relaxation, 2 runs (7 atoms, 49 k-points, spin-polarised): 12 s (5 steps) and 17 s (8 steps) on 4 vCPUs (AMD EPYC).", "r²SCAN+rVV10 relaxation, 4 runs (spin-polarised): from 13 s (7 atoms, 100 k-points, 6 steps) to 15 s (7 atoms, 200 k-points, 6 steps) on 16 vCPUs (AMD EPYC), summing to 58 s.", "r²SCAN+rVV10 single point with band energies, 3 runs (14 atoms, 100 k-points, spin-polarised): from 13 s (bands at 12 k-points) to 28 s (bands at 58 k-points) on 16 vCPUs (AMD EPYC), summing to 61 s.", "The learned potential PET-OMat, relaxations of the shaken end members, with the choice of their supercell (112 atoms): 85 s on 4 vCPUs (Intel Xeon).", "icet and the learned potential PET-OMat, search for a special quasirandom structure, and its relaxation to start DFT from, 2 runs (112 atoms): 42 to 76 s each on 4 vCPUs.", "Together these used 42 vCPU-hours.", "Of these, the runs added for a random alloy's supercell (methods run: r²SCAN+rVV10, a learned potential) used 42 vCPU-hours.", "A calculation may also rest on runs that weren't added for it.", "Its runs, timed or not, include those on its pure end members."]}}